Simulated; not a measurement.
{"formula": "Cs2TiBr4Cl2", "space_group": "C2/m", "property": "spin–orbit splittings at the band edges", "method": {"name": "r²SCAN with spin–orbit coupling", "program": "dft", "known_error": "In our tests on 11 semiconductors with no atom heavier than tellurium, r²SCAN's split-off energies were typically 5% under the measured ones (in Carrier and Wei, arXiv:cond-mat/0403409), while its gaps are usually too narrow, and its spin splittings have had only one test against measurement (Sakano et al., arXiv:1205.3005)."}, "notes": ["The bands, and so the gap, were made self-consistent with spin–orbit coupling, with no atom moved.", "The crystal has an inversion, which with time reversal keeps every level twofold, so no band's spins are split.", "Coordinates of k are in the reciprocal axes of the conventional cell.", "The remaining notes are on the crystal's structure and ground state.", "The gap of a halide in r²SCAN+rVV10 is typically 25 to 35% too narrow, by our tests."], "structure": {"cell": {"a": 12.672, "b": 7.37, "c": 6.081, "beta": 89.24}, "sites": [["Cs", "4i", 0.3317, 0, 0.2613], ["Ti", "2a", 0, 0, 0], ["Br", "8j", 0.0823, 0.2428, 0.2342], ["Cl", "4i", 0.1512, 0, 0.7747]], "relaxed_in": "r²SCAN+rVV10", "starting_structure": "a calculated one from the Alexandria database"}, "values": {"r²SCAN_gap_without_the_coupling_eV": 1.86, "r²SCAN_gap_with_the_coupling_eV": 1.83, "valence_top_at": "near k = (0.07, 0.01, 0.31)", "conduction_bottom_at": "zone-boundary point k = (1, 0, 0.5)", "valence_spin_splitting_meV": 0, "valence_spin_splitting_coefficient_α_eV_Å": 0, "conduction_spin_splitting_meV": 0, "conduction_spin_splitting_coefficient_α_eV_Å": 0}, "ground_state": {"method": "r²SCAN+rVV10", "program": "dft", "energy_above_hull_meV_per_atom": 23, "magnetic_order": "none"}, "notes_on_the_results": {"notes": ["Without the coupling, neither edge is a threefold level that lies clear of the other bands, so no split-off energy is given."]}, "run_times": {"this_property": ["r²SCAN single point, 2 runs (9 atoms): 10 s (30 k-points) and 18 s (126 k-points) on 4 vCPUs (Intel Xeon).", "r²SCAN single point with band energies, 3 runs (9 atoms, 30 k-points): from 12 s (bands at 36 k-points) to 31 s (bands at 78 k-points) on 4 vCPUs (Intel Xeon), summing to 58 s.", "r²SCAN+SOC single point with band energies (9 atoms, 30 k-points, with a search for the band edges over many further k-points): 18 s on 16 vCPUs (Intel Xeon).", "Together these used 11 vCPU-minutes."]}}